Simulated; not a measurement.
{"formula": "V3Cr2Pd", "space_group": "P4/mmm", "property": "orbital make-up of the electronic states", "method": {"name": "r²SCAN, with Löwdin's projections of the states", "program": "our DFT code", "known_error": "In our tests on 61 crystals, our DFT code and VASP agreed within 0.05 eV on a centre and 1 point on a share nine times in ten, but another choice of orbitals often changes a share by 10 to 60% of itself, and typically moves a centre by 0.1 eV, or by 0.3 for an early metal's d and 0.7 for a metal's p."}, "notes": ["Our DFT code projects the states on free atoms' orbitals, made orthogonal by Löwdin's method, and our own script averages over energy, so counts and shares are approximate.", "A shell's centre is the mean energy of the middle 80% of its filled states, over all its element's atoms, and its marks are the means around their 10% and 90% points. Its count includes its share of the bonds, so a formally empty shell has one too.", "Energies are from the Fermi level, and states are counted down to −12 eV, or −17 for V 3d and Cr 3d. A shell may have gaps between its marks, so its centre is a mean and needn't be a level. Weight in a distant band can pull a mark far out, and the centre too.", "Densities of states are of both spins, and are converged to about 5%, except beside narrow peaks and in dips. Those at the Fermi level are averaged over about 0.1 eV, so beside a steep edge they take in its tail.", "The rest of the states lies in shells that aren't named, such as most elements' outer s, or in no orbital, as between the atoms. Most metals' empty p shells aren't projected on, so their neighbours' counts and shares take in part of that weight.", "The remaining notes are on the crystal's structure and ground state.", "r²SCAN puts the magnetic metals Cr, Fe and Co too low in energy beside many of their compounds, so one that has been made can seem unstable, most of all where that element is among its competing phases.", "r²SCAN can give a metal moments that are too large, or that the real one lacks, and can choose the wrong order."], "structure": {"cell": {"a": 2.977, "c": 9.059}, "sites": [["V", "1a", 0, 0, 0], ["V", "2g", 0, 0, 0.3153], ["Cr", "2h", 0.5, 0.5, 0.1629], ["Pd", "1d", 0.5, 0.5, 0.5]], "relaxed_in": "r²SCAN", "starting_structure": "a calculated one from the Alexandria database"}, "values": {"filled_shells": {"V 3d": {"electrons_per_atom": 3.9, "centre_eV": -1.8, "lower_mark_eV": -3.9, "upper_mark_eV": -0.4}, "Cr 3d": {"electrons_per_atom": 5.2, "centre_eV": -1.86, "lower_mark_eV": -3.3, "upper_mark_eV": -0.8}, "Pd 4d": {"electrons_per_atom": 9.2, "centre_eV": -4.09, "lower_mark_eV": -5.2, "upper_mark_eV": -2.2}}, "states_at_the_fermi_level_per_eV_per_atom": 0.84, "mean_states_per_eV_per_atom_in_ranges_from_the_fermi_level": {"−1.5 to 0 eV": 1.23, "−0.3 to 0 eV": 0.82, "0 to 0.3 eV": 0.83, "0 to 1.5 eV": 0.83}, "shares_at_the_fermi_level_percent": {"V 3d": 62, "Cr 3d": 16, "Pd 4d": 8, "the rest": 14}, "states_at_the_fermi_level_per_eV_per_atom_of_its_element": {"V 3d": 1.04, "Cr 3d": 0.4, "Pd 4d": 0.39}}, "ground_state": {"method": "r²SCAN", "program": "our DFT code", "energy_above_hull_meV_per_atom": 54, "magnetic_order": "ferrimagnetic"}, "notes_on_the_results": {"notes": ["Within 1.5 eV of the Fermi level the density of states, per eV and atom and averaged over about 0.1 eV, is highest (1.93) at −1.30 eV. It stays above half of that from −2.48 to −0.63 eV, which reaches beyond those 1.5 eV. Within 1.5 eV of the Fermi level it is lowest (0.68) at +1.10 eV."]}, "run_times": {"this_property": ["Our DFT code, r²SCAN single point with density of states (6 atoms, 576 k-points, 3,872-point k-mesh for the density of states, spin-polarised): 32 s on 16 vCPUs (AMD EPYC)."]}}